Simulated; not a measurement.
{"fragment": "SiCl2CH3", "formula": "SiCH3Cl2", "face": "tetragonal MoSi₂(110)", "about": "Part of a network of reactions for the thermal atomic layer deposition of MoSi2 on itself. The slab was cut from the crystal at rev-vdW-DF2's lattice (a = 3.215, c = 7.867 Å), and is 6.8 Å thick, with its lowest 50% of atoms held and Mo and Si outermost. In rev-vdW-DF2 its surface energy is 8% above that of the lowest face that was tried, (112), at chemical potentials midway between those of the film's equilibria with its two neighbouring solids. In rev-vdW-DF2's tests of this slab with Cl, CO and an adatom, a finer k-mesh than the energies' moved an energy of adsorption by up to 0.005 eV (0.2%), a wider cell (where the site was the same) by 0.007 eV (0.3%), and more held layers by 0.04 eV (2.1%), where the percentages are of those energies' mean size. The film is taken to be this form of the crystal, though it may grow in another, or be amorphous.", "method": "Plane-wave PAW DFT. rev-vdW-DF2 made the structures and vibrations, from starts that learned potentials proposed, and r²SCAN+rVV10, optB88-vdW and RPBE are single points on those structures. optB88-vdW is close kin to rev-vdW-DF2, so their agreement shows little, and RPBE has no dispersion, so it binds large fragments too weakly. A star marks what is adsorbed. Each fragment is alone in its cell on a clean face, where a film that grows is crowded and rough. Energies are electronic, with no zero-point energy unless they say so. The slab is Mo28Si56, with its lowest 42 atoms held, in a cell of 1.25 nm² by 25 Å, with a dipole correction. Its k-mesh is 2×2 shifted for structures and 3×3 for energies, which are extrapolated from a Gaussian smearing of 0.2 eV. Each energy had a search for lower electronic states. rev-vdW-DF2's also tested for a magnet, and the other methods have spin only where it found one. Free molecules and solids were relaxed in rev-vdW-DF2 too, in cells and meshes of their own, and each method has one cutoff for them and the slab. Atoms count as bonded within 1.22 times the sum of their covalent radii plus 0.1 Å, and hollows of different stacking aren't told apart. Wavenumbers are with the slab held still, so by the reduced mass the stretch of a bond to one of its atoms is too low, by up to about half where that atom is much the lighter.", "search": "The learned potential PET-MAD relaxed 112 starts, which were made by docking it at random sites. It then tried 64 changes to the lowest. Another learned potential relaxed 144 more starts. DFT relaxed 5 of the proposed structures.", "known_errors": ["Against 9 binding energies of H, O and small molecules on Ru, Rh and Ir, derived from measurements, the mean absolute error was 0.33 eV (29% of the mean size) in rev-vdW-DF2, 0.49 (43%) in r²SCAN+rVV10, 0.33 (29%) in optB88-vdW and 0.29 (25%) in RPBE. In rev-vdW-DF2, all of them were too strong. RPBE's error is mostly that of NH₃ and two alkanes, which it binds too weakly or not at all. In rev-vdW-DF2, 7 differences between them of over 0.2 eV (0.61 on average) were 25% off, and 100% had the right sign. So rev-vdW-DF2 missed our pass mark (0.2 eV and 25%, with differences under 50% off and 85% right in sign). Trends between faces are barely tested. No measured case had a halogen, a precursor or a large ligand, or was on Mo or a compound.", "A random 75 early fragments were searched again, about three times as hard and from another seed. In rev-vdW-DF2 that found a state over 0.1 eV lower (3% of a mean formation energy) in 6 of them, by at most 0.8 eV. The larger ones among them had had about 50 to 65 starts on PET-MAD, where later ones have 112."], "first_starts_that_became_something_else_on_PET-MAD": {"SiClCH3* + Cl*": 2}, "formation_energy_eV": {"reaction": "CH4(g) + SiH4(g) + 2 HCl(g) → SiCl2CH3* + 3.5 H2(g)", "rev-vdW-DF2": -2.97, "r²SCAN+rVV10": -2.89, "optB88-vdW": -2.98, "RPBE": -1.51, "range": "1.47 eV, 57% of their mean size (0.09 eV without RPBE)", "signs": "agree"}, "in_rev-vdW-DF2": {"bonded": "Si to 1 Mo and 1 Si; Cl to 1 Mo (×2)", "bonds_to_the_slab_Å": {"Si5–Mo(s)": [2.52], "Si5–Si(s)": [2.73], "Cl6–Mo(s)": [2.66], "Cl7–Mo(s)": [2.71]}, "own_bonds_Å": {"C1–H2": 1.1, "C1–H3": 1.1, "C1–H4": 1.1, "C1–Si5": 1.88, "Si5–Cl6": 2.35, "Si5–Cl7": 2.34}, "bader_charge_e": -0.55, "bader_charges_e": {"C1": -0.71, "H2": 0.03, "H3": 0.03, "H4": 0.04, "Si5": 1.39, "Cl6": -0.66, "Cl7": -0.66}, "work_function_eV": {"clean": 4.45, "with_it": 4.45}, "d_band_centre_of_the_bonded_atoms_when_clean_eV": -0.11, "largest_move_of_a_slab_atom_Å": 0.25, "wavenumbers_cm-1": "70 79 88 131 152 160 163 179 188 234 239 284 674 747 755 1219 1393 1393 2940 3021 3038", "poses_and_their_eV_above_it_on_the_structures_mesh": [["Si to 1 Mo and 1 Si; Cl to 1 Mo (×2)", 0.0], ["Si to 1 Mo; Cl to 1 Mo", 0.05], ["Si to 1 Mo and 1 Si; Cl to 1 Mo (×2)", 0.05], ["Si to 1 Mo; Cl to 1 Mo", 0.1]], "structure_Å": "C1 0.00 0.00 3.96; H2 1.08 -0.11 4.11; H3 -0.27 1.05 4.13; H4 -0.54 -0.64 4.67; Si5 -0.40 -0.42 2.17; Cl6 -0.19 -2.75 2.41; Cl7 -2.72 -0.59 2.43; Si(s) -1.31 -1.35 -0.24; Mo(s) 0.37 0.56 -0.02; Mo(s) -0.39 -3.73 -0.05; Mo(s) -3.78 -0.79 -0.06"}, "run_times": ["a search for a fragment's poses with the learned potential PET-MAD (91 atoms): 456 s on 16 vCPUs (Intel Xeon).", "relaxations with a learned potential, and not DFT (91 atoms): 24 s on one shared H100.", "rev-vdW-DF2 relaxation of a slab, 6 runs (84 to 91 atoms): 23 to 286 s each on 16 vCPUs (AMD EPYC, Intel Xeon).", "rev-vdW-DF2 single point on a slab, with a search for lower electronic states, 4 runs (84 to 91 atoms): 23 to 438 s each on 16 vCPUs (AMD EPYC, Intel Xeon).", "r²SCAN+rVV10 single point on a slab, with a search for lower electronic states, 2 runs (84 to 91 atoms): 89 to 429 s each on 16 vCPUs (AMD EPYC, Intel Xeon).", "optB88-vdW single point on a slab, with a search for lower electronic states, 2 runs (84 to 91 atoms): 34 to 72 s each on 16 vCPUs (AMD EPYC).", "RPBE single point on a slab, with a search for lower electronic states, 2 runs (84 to 91 atoms): 37 to 64 s each on 16 vCPUs (AMD EPYC, Intel Xeon).", "rev-vdW-DF2 force constants of an adsorbate by finite differences in the DFT code, 2 runs (91 atoms): 280 to 523 s each on 16 vCPUs (AMD EPYC, Intel Xeon)."]}